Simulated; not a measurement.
{"material": "amorphous SiO₂/largely crystalline HfO₂ with an oxide layer of 50% Mg and 50% Sr, at 10.9×10¹⁴ cations/cm²", "family": "thinner and thicker dipole layers between amorphous silica and largely crystalline hafnia", "design": {"dopant": "Mg", "codopant": "Sr", "share": 50, "cations": 12}, "added_cations_1e14_per_cm2": {"Mg": 5.44, "Sr": 5.44}, "method": "Learned potentials made this structure. NEP89 quenched the two films, and PET-MAD relaxed them, and then, with every mass set to 25 u, melted the middle of the stack at 5000 K, held it at 3200 K for 4.5 ps, cooled it to 1400 K in 9 ps and then to 100 K, and relaxed it. r²SCAN at 500 eV (PAW, Γ point, dipole correction) then relaxed it for up to 12 steps, towards 0.12 eV/Å. Atoms tagged 0 stayed where the potentials put them, and those tagged 2 moved as one body. The undoped stacks' and crystalline oxides' values were calculated beforehand in the DFT code, with the same PAW files. A threshold shift is the vacuum step of a blank, which is the same stack with a layer of HfO₂, less this stack's. The blank's layer has as many cations as this one. What HSE06 adds to the blank is taken from a blank with eight. No cell was tested for whether bonds still join the silica to the hafnia.", "check_against_measurements": "At this dose the method failed its check. With La, Al and Y, mean shifts from the blank were 0.37 V off, where predicting no shift gives 0.29, though the three came out in the measured order. From the stack with no layer, which wasn't the check's zero, they were 0.20 V off. The measured values were interpolated or scaled from other doses, and the other elements and quantities are unchecked at this one. Measured with Mg alone, in other stacks: −0.2 V (Ritzenthaler et al., ICICDT 2015) and −0.5 V (Sato et al., VLSI Symposium 2008), both at unknown doses. Measured with Sr alone, in other stacks: the most negative of five caps of unknown dose (Kirsch et al., Applied Physics Letters, 2008), whose shifts were 0.25 to 0.6 V in size (Sivasubramani et al., VLSI Symposium 2007).", "limits": "There is no silicon channel, gate metal or fixed charge, and the layer was put at the interface by hand. The potentials have no explicit long-range electrostatics. PET-MAD's energies favour large dipoles more than r²SCAN's do, so it probably exaggerates differences between layers. The slab's free faces can set its gap. The melt's height is fixed by an assumed volume for each oxide, which the added thickness mostly repeats.", "note": "This is one small glass. Its step scatters from glass to glass by 0.6 to 1.2 V, depending on the layer, so only the mean of many is a prediction. A state's shares are as the DFT code divides it among the atoms, and another division would give other shares.", "zero_of_the_shifts": "The blank only adds HfO₂ to HfO₂, which should shift nothing, yet its vacuum step lies 0.41 ± 0.05 V from that of the stack with no layer, for an unknown cause. So the zero of these shifts is unsure by about that much, and those from the blank were mostly more negative than the measured ones.", "threshold_shift_of_all_cells_V": {"mean": -1.234, "standard_error": 0.091, "cells": 128, "mean_from_the_stack_with_no_layer": -0.824}, "r2SCAN": {"vacuum_step_hafnia_less_silica_eV": 1.242, "slab_gap_eV": 2.493, "highest_filled_state_shares": {"O": 0.95, "Si": 0.0, "Hf": 0.05, "Sr": 0.0, "Mg": 0.0}, "lowest_empty_state_shares": {"O": 0.68, "Si": 0.14, "Hf": 0.01, "Sr": 0.1, "Mg": 0.07}, "threshold_shift_V": -3.313, "largest_force_left_eV_per_angstrom": 0.078, "dopants": {"Mg": {"effective_coordination_number": 4.0, "oxygen_bond_angstrom": 1.989, "share_of_its_oxygens_on_Si": 0.5, "share_of_its_oxygens_on_Hf": 0.55}, "Sr": {"effective_coordination_number": 4.79, "oxygen_bond_angstrom": 2.491, "share_of_its_oxygens_on_Si": 0.36, "share_of_its_oxygens_on_Hf": 0.71}}, "Si_O_Si_bridges": 43, "oxygens_on_one_Si": 11, "O_O_bonds": 0}, "structure_from_the_learned_potentials": {"cell_angstrom": [10.5, 10.5, 30.0], "elements": "O O O Si O O Si Si O O O O O O Si O O Si Si O O O Si O O Si Si Si Si O O O Si Si O O O O O O O O O Si O Si O O O O O O Si Si Si O Si O Si O Si O O Si O Si Si O O O O O O O Hf Hf O O O Hf O O O Hf O Hf Hf O O O O Hf O Hf O O Hf O Hf O Hf O O Hf O Hf O O O O O O Hf O O O O Hf Hf Hf O O O O O Hf O Hf O O O Hf Hf Hf O O Hf O Hf O O O O O O Sr O Mg Mg O O O Sr Sr O Mg O O Sr Mg O Mg O O Mg O Sr Sr", "tags": "010101000100110001111001111100000010100001110011001100111000000011110011212111122111122221111111211112222122122221112211222111121211211221221121111111111111111111111111", "positions_angstrom": [[1.491, 1.993, 8.979], [2.33, 4.317, 10.322], [9.067, 2.102, 5.473], [4.195, 9.44, 12.137], [9.126, 8.83, 7.63], [6.7, 7.612, 14.42], [10.117, 4.784, 8.354], [3.852, 3.66, 6.642], [1.049, 8.034, 7.697], [3.494, 9.237, 10.681], [8.272, 7.332, 5.63], [5.706, 0.946, 8.2], [7.179, 2.026, 10.045], [0.327, 10.134, 9.213], [5.2, 6.271, 7.256], [8.322, 10.027, 5.435], [3.523, 3.583, 8.202], [0.592, 1.027, 9.954], [2.85, 5.549, 11.267], [1.696, 5.952, 12.319], [8.006, 8.408, 11.593], [2.605, 4.09, 5.729], [10.39, 8.672, 8.633], [1.456, 0.858, 11.326], [9.15, 6.222, 11.942], [8.4, 2.227, 11.167], [6.717, 8.99, 10.838], [9.561, 4.726, 11.464], [1.323, 4.971, 6.104], [8.034, 4.657, 5.826], [4.728, 7.453, 6.25], [4.507, 6.543, 8.704], [7.152, 0.854, 8.951], [3.943, 8.838, 6.546], [2.94, 6.967, 10.422], [4.949, 4.838, 6.552], [10.17, 4.775, 9.953], [9.481, 3.463, 7.65], [6.614, 1.457, 5.754], [8.233, 0.871, 7.732], [0.058, 4.29, 5.364], [7.337, 9.982, 9.739], [4.172, 5.11, 12.083], [4.032, 7.967, 9.516], [1.112, 4.947, 7.732], [1.286, 8.006, 6.085], [9.726, 1.797, 10.343], [3.609, 2.123, 10.486], [4.82, 10.1, 6.12], [6.773, 6.34, 7.517], [10.226, 3.919, 12.652], [10.038, 7.786, 9.95], [9.26, 3.594, 6.033], [5.319, 1.043, 6.609], [2.672, 3.01, 9.436], [8.849, 9.019, 15.185], [2.844, 1.541, 11.85], [9.29, 6.03, 7.715], [9.034, 8.709, 6.006], [0.013, 8.662, 5.356], [8.076, 6.075, 6.634], [2.578, 8.879, 5.696], [1.52, 6.485, 5.607], [8.101, 0.973, 6.109], [5.627, 8.024, 10.17], [7.25, 8.947, 15.139], [9.51, 7.777, 11.51], [0.143, 8.399, 12.453], [3.565, 8.89, 8.125], [4.25, 2.17, 6.213], [3.66, 0.392, 12.695], [8.179, 1.406, 12.491], [6.914, 5.493, 23.937], [0.855, 2.065, 19.037], [4.202, 5.73, 24.037], [4.32, 10.253, 20.107], [6.078, 0.34, 20.655], [1.81, 7.346, 20.759], [2.573, 9.785, 18.46], [4.318, 1.828, 24.076], [8.226, 0.379, 24.079], [4.572, 7.028, 16.598], [7.124, 4.21, 20.705], [5.642, 5.38, 17.242], [6.743, 10.402, 14.471], [6.983, 7.421, 23.251], [1.42, 3.686, 22.468], [5.28, 7.443, 24.47], [10.5, 3.611, 24.056], [4.604, 8.401, 19.325], [1.128, 0.127, 15.635], [0.14, 5.966, 17.862], [6.593, 6.205, 18.837], [1.314, 0.56, 17.602], [8.458, 1.387, 21.652], [1.154, 7.695, 17.695], [9.576, 9.201, 23.872], [2.533, 2.097, 17.009], [2.66, 3.149, 19.02], [10.209, 10.19, 18.534], [9.879, 1.111, 20.12], [8.042, 8.179, 24.644], [8.329, 6.303, 22.106], [9.192, 5.23, 23.631], [5.709, 2.077, 22.644], [4.497, 8.885, 17.391], [2.732, 2.237, 22.995], [4.912, 5.518, 22.222], [4.491, 4.214, 18.358], [2.348, 5.143, 23.474], [2.997, 0.12, 24.236], [8.501, 9.134, 22.162], [6.404, 3.999, 22.489], [5.197, 0.35, 18.044], [3.394, 9.808, 21.857], [0.09, 5.246, 22.076], [10.275, 6.89, 24.117], [4.191, 9.057, 23.706], [4.39, 3.73, 13.977], [5.831, 0.745, 16.189], [4.649, 3.778, 24.551], [5.51, 0.138, 24.197], [8.037, 3.418, 23.535], [0.846, 10.239, 20.725], [5.422, 5.146, 14.923], [8.173, 5.865, 20.012], [5.595, 2.841, 12.617], [9.403, 1.922, 23.414], [7.329, 4.485, 16.698], [0.224, 0.473, 24.024], [6.471, 9.159, 16.584], [8.713, 3.14, 17.342], [6.846, 0.238, 22.571], [0.78, 8.558, 19.506], [8.523, 1.988, 18.919], [2.895, 7.471, 23.932], [1.705, 0.341, 22.503], [4.027, 9.987, 15.778], [1.312, 6.948, 22.725], [5.817, 8.892, 22.303], [3.679, 1.676, 19.883], [0.383, 1.994, 21.836], [0.854, 8.917, 22.84], [9.199, 4.707, 18.715], [2.388, 4.142, 20.699], [6.152, 2.315, 19.433], [2.601, 4.348, 14.833], [6.285, 1.081, 12.988], [1.45, 4.271, 13.32], [8.158, 3.87, 11.255], [9.722, 7.168, 19.432], [4.699, 2.055, 15.096], [5.669, 3.988, 10.582], [8.082, 5.569, 14.595], [10.229, 2.823, 16.145], [2.953, 1.0, 15.238], [5.806, 9.822, 11.952], [1.625, 4.679, 17.911], [9.336, 0.931, 14.714], [4.834, 7.054, 14.543], [3.736, 8.231, 13.102], [1.534, 3.646, 16.266], [7.524, 1.774, 16.373], [2.599, 2.668, 12.946], [1.962, 7.908, 11.942], [10.052, 5.991, 16.008], [0.543, 8.195, 15.301], [3.92, 6.212, 20.138]]}, "structure_after_r2SCAN": {"cell_angstrom": [10.5, 10.5, 30.0], "elements": "O O O Si O O Si Si O O O O O O Si O O Si Si O O O Si O O Si Si Si Si O O O Si Si O O O O O O O O O Si O Si O O O O O O Si Si Si O Si O Si O Si O O Si O Si Si O O O O O O O Hf Hf O O O Hf O O O Hf O Hf Hf O O O O Hf O Hf O O Hf O Hf O Hf O O Hf O Hf O O O O O O Hf O O O O Hf Hf Hf O O O O O Hf O Hf O O O Hf Hf Hf O O Hf O Hf O O O O O O Sr O Mg Mg O O O Sr Sr O Mg O O Sr Mg O Mg O O Mg O Sr Sr", "tags": "010101000100110001111001111100000010100001110011001100111000000011110011212111122111122221111111211112222122122221112211222111121211211221221121111111111111111111111111", "positions_angstrom": [[1.491, 1.993, 8.979], [2.2, 4.425, 10.176], [9.067, 2.102, 5.473], [4.195, 9.627, 12.055], [9.126, 8.83, 7.63], [6.546, 8.309, 14.455], [10.117, 4.784, 8.354], [3.852, 3.66, 6.642], [1.049, 8.034, 7.697], [3.561, 9.357, 10.595], [8.272, 7.332, 5.63], [5.706, 0.946, 8.2], [7.144, 2.092, 9.964], [0.346, 10.126, 9.236], [5.2, 6.271, 7.256], [8.322, 10.027, 5.435], [3.523, 3.583, 8.202], [0.592, 1.038, 9.967], [2.69, 5.679, 11.088], [1.508, 6.031, 12.113], [7.968, 8.37, 11.584], [2.605, 4.09, 5.729], [10.39, 8.672, 8.633], [1.464, 0.929, 11.346], [9.158, 6.253, 11.966], [8.374, 2.319, 11.073], [6.706, 9.016, 10.846], [9.528, 4.767, 11.433], [1.323, 4.971, 6.104], [8.034, 4.657, 5.826], [4.728, 7.453, 6.25], [4.507, 6.543, 8.704], [7.152, 0.854, 8.951], [3.943, 8.838, 6.546], [2.82, 7.126, 10.31], [4.949, 4.838, 6.552], [10.158, 4.848, 9.933], [9.481, 3.463, 7.65], [6.614, 1.457, 5.754], [8.233, 0.871, 7.732], [0.058, 4.29, 5.364], [7.361, 10.001, 9.753], [4.027, 5.308, 11.887], [4.031, 8.025, 9.509], [1.112, 4.947, 7.732], [1.286, 8.006, 6.085], [9.701, 1.799, 10.288], [3.55, 2.323, 10.55], [4.82, 10.1, 6.12], [6.773, 6.34, 7.517], [10.183, 3.838, 12.53], [10.007, 7.786, 9.932], [9.26, 3.594, 6.033], [5.319, 1.043, 6.609], [2.621, 3.072, 9.423], [8.682, 9.758, 15.169], [2.801, 1.709, 11.901], [9.29, 6.03, 7.715], [9.034, 8.709, 6.006], [0.013, 8.662, 5.356], [8.076, 6.075, 6.634], [2.578, 8.879, 5.696], [1.52, 6.485, 5.607], [8.101, 0.973, 6.109], [5.631, 8.045, 10.147], [7.086, 9.654, 15.166], [9.494, 7.804, 11.494], [0.081, 8.505, 12.426], [3.565, 8.89, 8.125], [4.25, 2.17, 6.213], [3.831, 0.638, 12.553], [8.055, 1.552, 12.396], [6.753, 6.412, 23.834], [0.654, 2.953, 18.922], [4.04, 6.649, 23.934], [4.173, 11.091, 20.019], [5.915, 1.218, 20.547], [1.649, 8.235, 20.653], [2.382, 10.625, 18.366], [4.157, 2.746, 23.974], [8.065, 1.297, 23.976], [4.384, 7.759, 16.56], [6.985, 5.092, 20.604], [5.518, 6.191, 17.25], [6.548, 11.065, 14.464], [6.822, 8.339, 23.148], [1.258, 4.605, 22.365], [5.119, 8.362, 24.367], [10.338, 4.529, 23.954], [4.396, 9.221, 19.244], [0.925, 0.97, 15.567], [0.023, 6.806, 17.783], [6.481, 7.06, 18.75], [1.126, 1.42, 17.532], [8.284, 2.31, 21.549], [1.045, 8.527, 17.602], [9.415, 10.119, 23.769], [2.361, 2.937, 16.936], [2.491, 3.985, 18.934], [10.026, 11.045, 18.427], [9.704, 1.978, 20.047], [7.881, 9.097, 24.541], [8.168, 7.222, 22.003], [9.031, 6.149, 23.528], [5.548, 2.996, 22.541], [4.269, 9.671, 17.318], [2.571, 3.156, 22.892], [4.751, 6.436, 22.119], [4.365, 5.029, 18.333], [2.186, 6.062, 23.371], [2.835, 1.038, 24.133], [8.34, 10.053, 22.059], [6.242, 4.918, 22.386], [5.002, 1.127, 17.961], [3.222, 10.709, 21.758], [-0.082, 6.159, 21.948], [10.114, 7.809, 24.014], [4.03, 9.976, 23.604], [4.366, 4.33, 13.911], [5.713, 1.497, 16.154], [4.488, 4.696, 24.448], [5.348, 1.057, 24.094], [7.876, 4.336, 23.432], [0.683, 11.132, 20.609], [5.319, 5.817, 14.77], [8.069, 6.729, 19.941], [5.554, 3.24, 12.618], [9.242, 2.841, 23.311], [7.177, 5.28, 16.646], [0.063, 1.391, 23.921], [6.292, 9.879, 16.592], [8.586, 3.961, 17.266], [6.684, 1.156, 22.468], [0.629, 9.436, 19.401], [8.344, 2.82, 18.819], [2.734, 8.389, 23.83], [1.544, 1.26, 22.4], [3.83, 10.745, 15.677], [1.15, 7.866, 22.622], [5.655, 9.81, 22.201], [3.487, 2.503, 19.778], [0.22, 2.907, 21.72], [0.692, 9.835, 22.737], [9.077, 5.549, 18.619], [2.209, 5.02, 20.578], [5.998, 3.182, 19.379], [2.517, 4.855, 14.624], [6.116, 1.409, 12.828], [1.344, 4.392, 13.225], [8.131, 3.961, 11.099], [9.587, 8.029, 19.314], [4.564, 2.818, 15.169], [5.651, 4.187, 10.531], [7.985, 6.368, 14.614], [10.066, 3.71, 15.989], [2.78, 1.832, 15.205], [5.83, 9.875, 11.938], [1.527, 5.544, 17.78], [9.153, 1.711, 14.687], [4.707, 7.69, 14.596], [3.607, 8.504, 13.057], [1.402, 4.484, 16.169], [7.391, 2.566, 16.287], [2.49, 2.749, 13.064], [1.912, 7.998, 11.99], [9.951, 6.832, 15.927], [0.408, 9.043, 15.278], [3.703, 7.057, 20.057]]}, "run_times": ["melt and quench of 2 cells with the learned potential PET-MAD, 64 runs (168 atoms): 3,238 to 5,884 s each on 4 vCPUs (AMD EPYC, Intel Xeon).", "r²SCAN relaxation, 128 runs (168 atoms): 125 to 979 s each on 16 vCPUs (AMD EPYC, Intel Xeon).", "HSE06 single point, 4 runs (168 atoms): 448 to 914 s each on 16 vCPUs (AMD EPYC, Intel Xeon)."]}